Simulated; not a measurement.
{"formula": "La4Cu6MnS10", "space_group": "P-1", "property": "vacancy", "of": {"defect": "S vacancy", "site": ["S", "2i", 0.1804, 0.6924, 0.9187], "charge": 0}, "method": {"name": "r²SCAN supercell, relaxed in a fixed cell", "program": "dft", "known_error": "In 25 pure metals the vacancy's energy was 0.3 eV from the measured one on average and up to 1.1 eV off, and five vacancies other than O's in compounds with a gap were 0.2 to 1.1 eV too low; no alloy or metallic compound was checked, and of magnetic compounds only two oxides, whose O vacancies were 0.3 and 0.9 eV too high."}, "notes": ["It is in an antiferromagnetic supercell of 84 atoms that repeats every 10.8 Å.", "In the compound the chemical potential of S is at most its element's, and wherever it is lower, the vacancy costs less by as much.", "Only the neutral defect was calculated, though in a crystal with a gap a charged one may cost less.", "An element's sites are numbered in the order in which the structure lists them.", "The remaining notes are on the crystal's structure and ground state.", "r²SCAN can choose the wrong magnetic order, or give one to a crystal that really has none."], "caution": "The crystal's structure or ground state is in some doubt; see the notes after the results.", "structure": {"cell": {"a": 6.604, "b": 7.301, "c": 8.822, "alpha": 83.56, "beta": 74.3, "gamma": 89.86}, "sites": [["La", "2i", 0.2234, 0.426, 0.6722], ["La", "2i", 0.4421, 0.0899, 0.2523], ["Cu", "2i", 0.057, 0.8391, 0.5492], ["Cu", "2i", 0.1671, 0.4041, 0.0734], ["Cu", "2i", 0.2764, 0.7039, 0.1543], ["Mn", "1a", 0, 0, 0], ["S", "2i", 0.0293, 0.9142, 0.283], ["S", "2i", 0.1802, 0.4069, 0.3315], ["S", "2i", 0.1804, 0.6924, 0.9187], ["S", "2i", 0.372, 0.2056, 0.9258], ["S", "2i", 0.41, 0.7707, 0.4997]], "relaxed_in": "r²SCAN", "starting_structure": "a measured one from the Crystallography Open Database"}, "values": {"formation_energy_with_its_atom_put_in_its_element_eV": 2.82, "the_same_with_no_atom_moved_eV": 3.72, "element_as": "orthorhombic S₈ (space group Fddd)", "change_of_net_moment_muB": 0.0}, "ground_state": {"method": "r²SCAN", "program": "dft", "energy_above_hull_meV_per_atom": 6, "magnetic_order": "antiferromagnetic"}, "notes_on_the_results": {"notes": ["Of the sites that DFT relaxed, the cheapest is S3.", "Relaxing moves the nearest atoms: 3 Cu by 0.20 to 0.98 Å inwards; 1 Mn by 0.18 Å outwards. The distances that shorten by 0.4 Å or more, to under 3.6 Å, are 1 Cu–Cu from 3.10 to 2.49 Å, 1 Cu–La from 3.71 to 3.27 Å, 1 Cu–Cu from 4.10 to 2.56 Å, 2 Cu–Mn from 3.29 to 2.74 Å and 1 Cu–S from 3.83 to 3.41 Å.", "The crystal's gap in r²SCAN is 1.77 eV, and the vacancy leaves no level deep in it, and no free electrons or holes. Its empty levels lie down to about 0.1 eV under the conduction band, and its filled levels lie in the valence band or near it, so any electrons that it frees lie that low, which doesn't rule out a deep donor.", "A learned potential (PET-OMat) gave DFT its first guesses, and found no other low minimum by pushing the atoms around this vacancy. From the undistorted crystal, DFT reached the same energy. Also relaxed: S4, 0.41 eV higher (its largest move is Cu's 1.19 Å and its shortest new contact is Cu–Cu at 2.34 Å); S1 from a pushed guess, 0.43 eV higher (its largest move is Cu's 1.95 Å and its shortest new contact is Cu–Cu at 2.47 Å); S1 from its first guess, 0.67 eV higher (its largest move is Cu's 0.82 Å and its shortest new contact is Cu–Cu at 2.45 Å); S2, 0.76 eV higher. A further site was relaxed only with that potential, which puts S5 higher, though it can misrank them.", "The remaining notes are on the crystal's structure and ground state.", "Without a U, the gap in r²SCAN of a compound with moments on an open d shell can be several times too narrow."]}, "run_times": {"this_property": ["The learned potential PET-OMat, relaxations of a supercell with a vacancy (83 atoms, 5 defect positions): 2.1 min on 16 vCPUs (AMD EPYC).", "r²SCAN relaxation in a fixed cell, 10 runs (4 k-points, spin-polarised): from 86 s (83 atoms, 6 steps) to 3.2 min (83 atoms, 13 steps) on 16 vCPUs (AMD EPYC), summing to 21 min.", "r²SCAN single point, 7 runs (spin-polarised): from 13 s (42 atoms, 8 k-points) to 1.8 min (83 atoms, 12 k-points) on 16 vCPUs (AMD EPYC), summing to 6.0 min.", "Together these used 7.6 vCPU-hours.", "Its runs, timed or not, include those on the perfect crystal, but not any shared ones behind its element's energy."]}}